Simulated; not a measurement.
{"subject": "Diffusion of Mg along the Σ27 (115)[1-10] symmetric tilt boundary of Cu (fcc)", "series": ["Solutes and the host's own atoms diffusing along the Σ27 (115)[1-10] symmetric tilt boundary of Cu (fcc), in which the moving element changes", "Diffusion of Mg along grain boundaries of Cu (fcc), in which the boundary changes", "Diffusion of Mg along the Σ27 (115)[1-10] symmetric tilt boundary of metals, in which the host changes"], "method": "Plane-wave PAW r²SCAN, at a cutoff of 450 eV, with no spin–orbit coupling, zero-point energy, tunnelling or entropy. The periodic cell has 216 sites and one defect, 7.6 Å from its images. Its size is fixed, as are the atoms at its second boundary, 12.5 Å away. The perfect crystal's cell has 108 sites, and meshes that are about as dense. A learned potential proposed the defect's forms and the hops between them, some of several atoms at once, within about 4.5 Å of the boundary. An optimiser of ours then relaxed on r²SCAN's forces the forms that might be lowest, and the forms and saddles of the lowest routes, aiming at 0.03 eV/Å, on 3 k-points and with a Gaussian smearing of 0.25 eV. Those runs had no spin. It passed by those of the host's hops that the potential, corrected by the case's DFT results, put about 0.3 eV or more under their route's top. Hops in which atoms pass from site to site in a ring round the cell were left out. Each relaxed hop was traced from end to end, in steps that move no atom by more than about 1 Å, so a short one may have no points but its ends and its top. No frequencies were calculated. Each energy is a single point on 24 k-points, with a search for lower electronic states, extrapolated from a smearing of 0.15 eV. There the program solves a few k-points and interpolates to the rest, and the search's trials take a coarser mesh. The other methods are such single points on r²SCAN's deciding structures, on 24 k-points, scaled to their own volume of Cu: PBEsol (360 eV, lengths × 0.9964) and RPBE (360 eV, lengths × 1.0269). Lengths, charges and moments are r²SCAN's. A route is a chain of hops that carries Mg on without end, at least partly along the named direction, and its migration barrier is its highest point over that defect's lowest form. A guest and its vacancy or extra atom travel together, within about half the cell's width, so routes on which they part are left out. Each activation energy counts from the lowest state in its own cell, so where the boundary binds the mover it can have a higher one than the crystal and still carry more. An activation energy adds the cost of forming that defect from the lowest state of Mg in the same cell, with the host's atoms taken from or given to the perfect crystal.", "known_errors": "In random cases without a gap, a second search, twice as hard and on another potential, changed the easiest direction's value by 0.03 eV on average (2% of the mean value), and by over 0.1 eV in 4 of 32, and the other direction's by 0.02 eV on average (1% of the mean value), and by over 0.1 eV in 3 of 32. In tests, mostly of metals' grain boundaries, a new search in a cell of about twice the area changed the easiest direction's value by 0.15 eV on average (8% of the mean value), and by over 0.1 eV in 7 of 12, and the other direction's by 0.13 eV on average (6% of the mean value), and by over 0.1 eV in 3 of 11. One ordered boundary or interface at 0 K isn't a real one, which is more disordered and has many routes.", "lab_check": "This sort missed its lab check, of activation energies in metals. Differences between guests in one metal were off by 0.41 eV, or 148% of their measured size. Differences between metals' self-diffusion were off by 0.50 eV, or 54% of their measured size. Most guests' measurements are of the triple product, which includes segregation, and were compared with the route's top over the guest in the perfect crystal. The median of three of our higher-energy boundaries stood for a polycrystal. Each was taken in its easiest direction, though a real polycrystal needs the harder ones too.", "clean_boundary": {"method": "r²SCAN", "crystal": "fcc", "sigma": 27, "disorientation_deg": 31.59, "energy_J_m2": 0.767, "excess_volume_A": 0.1, "work_of_separation_J_m2": 3.08, "roomiest_hole_radius_A": 1.9, "roomiest_hole_radius_in_the_bulk_A": 1.79, "repeat_in_coincidence_cells": 2, "found_by": "A search of 4,129 trials on interatomic potentials, ranked by the learned PET-MAD, varied the grains' slide, the boundary's number of atoms and its repeat, at the crystal's composition. r²SCAN relaxed the lowest candidates, and this is the lowest of those that ended soundly, or the simplest that ties with it. Another form lies within 3% of its energy."}, "doubts": ["Some of these results are doubtful; see the notes after them."], "in_the_perfect_crystal": [{"defect": "Mg on a site", "searched": {"PET-MAD": {"starts": 5, "forms": 1}, "r²SCAN": {"forms": 1}}, "forms": [{"form": "A", "Mg": {"neighbours_A": {"Cu": [2.58, 2.58, 2.58, 2.58, 2.58, 2.58, 2.58, 2.58, 2.58, 2.58, 2.58, 2.58]}, "next_atom_beyond_those_A": 3.57, "Voronoi_volume_A3": 12.2, "from_the_nearest_Cu_site_A": 0.0, "Bader_charge_e": 1.59}, "over_the_lowest_form_eV": {"r²SCAN": 0.0}}], "lowest_form_over_the_lowest_state_of_Mg_here_eV": {"r²SCAN": 0.0, "PBEsol": 0.0, "RPBE": 0.0}}, {"defect": "Mg in place of Cu, with one Cu vacancy", "searched": {"PET-MAD": {"starts": 20, "forms": 6, "paths": 9}, "r²SCAN": {"forms": 2, "paths": 2, "further_tops_looked_at": 1}}, "forms": [{"form": "A", "Mg": {"neighbours_A": {"Cu": [2.53, 2.53, 2.53, 2.53, 2.57, 2.57, 2.66, 2.66, 2.66, 2.66, 2.74]}, "next_atom_beyond_those_A": 3.36, "Voronoi_volume_A3": 13.7, "from_the_nearest_Cu_site_A": 0.22, "Bader_charge_e": 1.58}, "emptiest_Cu_site_before_it_was_emptied": {"neighbours_A": {"Cu": [2.53, 2.53, 2.53, 2.53, 2.53, 2.53, 2.53, 2.53, 2.53, 2.53, 2.53, 2.53]}, "next_atom_beyond_those_A": 3.58, "Voronoi_volume_A3": 11.4}, "nearest_atom_to_that_site_now_A": 2.31, "Mg_to_that_A": 2.31, "over_the_lowest_form_eV": {"r²SCAN": 0.0}}, {"form": "B", "Mg": {"neighbours_A": {"Cu": [2.57, 2.58, 2.58, 2.58, 2.58, 2.58, 2.58, 2.59, 2.59, 2.59, 2.59, 2.59]}, "next_atom_beyond_those_A": 3.55, "Voronoi_volume_A3": 12.2, "from_the_nearest_Cu_site_A": 0.02, "Bader_charge_e": 1.59}, "emptiest_Cu_site_before_it_was_emptied": {"neighbours_A": {"Cu": [2.53, 2.53, 2.53, 2.53, 2.53, 2.53, 2.53, 2.53, 2.53, 2.53, 2.53, 2.53]}, "next_atom_beyond_those_A": 3.58, "Voronoi_volume_A3": 11.4}, "nearest_atom_to_that_site_now_A": 2.46, "Mg_to_that_A": 4.36, "over_the_lowest_form_eV": {"r²SCAN": 0.14}}], "lowest_form_over_the_lowest_state_of_Mg_here_eV": {"r²SCAN": 1.02, "PBEsol": 1.09, "RPBE": 0.89}, "main_hops": [{"hop": 1, "between_forms": ["A", "A"], "atoms_that_move_A": [["Mg", 2.08]], "Mg_at_the_top": {"neighbours_A": {"Cu": [2.42, 2.42, 2.42, 2.42, 2.77, 2.77, 2.77, 2.77]}, "next_atom_beyond_those_A": 3.29, "Voronoi_volume_A3": 15.1, "Bader_charge_e": 1.58}, "top_over_its_two_ends_eV": {"r²SCAN": [0.35, 0.35]}, "top_over_the_lowest_form_eV": {"r²SCAN": 0.35}}, {"hop": 2, "between_forms": ["A", "B"], "atoms_that_move_A": [["Cu", 2.44]], "Cu_at_the_top": {"neighbours_A": {"Cu": [2.33, 2.34, 2.34, 2.34]}, "next_atom_beyond_those_A": 2.7, "Voronoi_volume_A3": 14.4, "Bader_charge_e": 0.04}, "top_over_its_two_ends_eV": {"r²SCAN": [0.77, 0.63]}, "top_over_the_lowest_form_eV": {"r²SCAN": 0.77}}], "lowest_route_in_any_direction": {"hops_in_a_repeat": 7, "repeat_A": 2.53, "highest_hop": 2, "migration_barrier_eV": {"r²SCAN": 0.77, "PBEsol": 0.79, "RPBE": 0.66}}}, {"defect": "Mg as an interstitial, or on a site beside an interstitial Cu atom", "not_calculated": "The learned potential put this defect's forms, and any routes that it found, over 1 eV above another's."}], "at_the_boundary": [{"defect": "Mg on a site", "searched": {"PET-MAD": {"starts": 29, "forms": 13}, "r²SCAN": {"forms": 1}}, "forms": [{"form": "A", "Mg": {"height_A": 2.95, "neighbours_A": {"Cu": [2.57, 2.58, 2.67, 2.67, 2.68, 2.72, 2.72, 2.73, 2.73, 2.73, 2.74, 2.76, 2.82]}, "next_atom_beyond_those_A": 3.63, "Voronoi_volume_A3": 13.5, "from_the_nearest_Cu_site_A": 0.06, "Bader_charge_e": 1.59}, "over_the_lowest_form_eV": {"r²SCAN": 0.0}}], "lowest_form_over_the_lowest_state_of_Mg_here_eV": {"r²SCAN": 0.0, "PBEsol": 0.0, "RPBE": 0.0}}, {"defect": "Mg in place of Cu, with one Cu vacancy", "searched": {"PET-MAD": {"starts": 292, "forms": 261, "paths": 454}, "r²SCAN": {"forms": 27, "paths": 19, "further_tops_looked_at": 9}}, "forms": [{"form": "A", "Mg": {"height_A": 2.93, "neighbours_A": {"Cu": [2.57, 2.58, 2.67, 2.68, 2.7, 2.7, 2.74, 2.75, 2.75, 2.75, 2.76, 2.76, 2.79]}, "next_atom_beyond_those_A": 3.59, "Voronoi_volume_A3": 13.7, "from_the_nearest_Cu_site_A": 0.09, "Bader_charge_e": 1.59}, "emptiest_Cu_site_before_it_was_emptied": {"height_A": 0.72, "neighbours_A": {"Cu": [2.41, 2.41, 2.43, 2.43, 2.53, 2.53, 2.53, 2.53, 2.56, 2.56, 2.57, 2.86]}, "next_atom_beyond_those_A": 3.36, "Voronoi_volume_A3": 11.3}, "nearest_atom_to_that_site_now_A": 2.29, "Mg_to_that_A": 4.56, "over_the_lowest_form_eV": {"r²SCAN": 0.0}}, {"form": "B", "Mg": {"height_A": 2.95, "neighbours_A": {"Cu": [2.57, 2.58, 2.67, 2.7, 2.7, 2.71, 2.71, 2.72, 2.72, 2.74, 2.74, 2.78, 2.8]}, "next_atom_beyond_those_A": 3.64, "Voronoi_volume_A3": 13.6, "from_the_nearest_Cu_site_A": 0.06, "Bader_charge_e": 1.59}, "emptiest_Cu_site_before_it_was_emptied": {"height_A": 3.09, "neighbours_A": {"Cu": [2.41, 2.48, 2.48, 2.48, 2.49, 2.49, 2.49, 2.52, 2.52, 2.53, 2.53]}, "next_atom_beyond_those_A": 3.35, "Voronoi_volume_A3": 11.5}, "nearest_atom_to_that_site_now_A": 2.28, "Mg_to_that_A": 4.44, "over_the_lowest_form_eV": {"r²SCAN": 0.04}}, {"form": "C", "Mg": {"height_A": 2.94, "neighbours_A": {"Cu": [2.64, 2.68, 2.68, 2.68, 2.69, 2.74, 2.78, 2.81, 2.81, 2.86, 2.86, 2.87]}, "next_atom_beyond_those_A": 3.4, "Voronoi_volume_A3": 16.1, "from_the_nearest_Cu_site_A": 0.3, "Bader_charge_e": 1.59}, "emptiest_Cu_site_before_it_was_emptied": {"height_A": 3.0, "neighbours_A": {"Cu": [2.53, 2.53, 2.59, 2.59, 2.62, 2.64, 2.64, 2.65, 2.65, 2.65, 2.65, 2.73, 2.86]}, "next_atom_beyond_those_A": 3.64, "Voronoi_volume_A3": 12.6}, "nearest_atom_to_that_site_now_A": 2.24, "Mg_to_that_A": 2.24, "over_the_lowest_form_eV": {"r²SCAN": 0.11}}, {"form": "D", "Mg": {"height_A": 0.66, "neighbours_A": {"Cu": [2.55, 2.56, 2.59, 2.59, 2.6, 2.7, 2.7, 2.75, 2.75, 2.95, 2.95]}, "next_atom_beyond_those_A": 3.2, "Voronoi_volume_A3": 14.9, "from_the_nearest_Cu_site_A": 0.35, "Bader_charge_e": 1.58}, "emptiest_Cu_site_before_it_was_emptied": {"height_A": 1.4, "neighbours_A": {"Cu": [2.47, 2.47, 2.47, 2.48, 2.48, 2.48, 2.49, 2.49, 2.51, 2.53, 2.53]}, "next_atom_beyond_those_A": 3.36, "Voronoi_volume_A3": 11.5}, "nearest_atom_to_that_site_now_A": 2.17, "Mg_to_that_A": 2.17, "over_the_lowest_form_eV": {"r²SCAN": 0.15}}, {"form": "E", "Mg": {"height_A": 2.92, "neighbours_A": {"Cu": [2.57, 2.57, 2.66, 2.68, 2.68, 2.74, 2.74, 2.74, 2.74, 2.76, 2.76, 2.76, 2.78]}, "next_atom_beyond_those_A": 3.6, "Voronoi_volume_A3": 13.6, "from_the_nearest_Cu_site_A": 0.09, "Bader_charge_e": 1.6}, "emptiest_Cu_site_before_it_was_emptied": {"height_A": 1.01, "neighbours_A": {"Cu": [2.5, 2.5, 2.51, 2.52, 2.52, 2.53, 2.53, 2.57, 2.64, 2.64, 2.7, 2.7]}, "next_atom_beyond_those_A": 3.38, "Voronoi_volume_A3": 12.0}, "nearest_atom_to_that_site_now_A": 2.38, "Mg_to_that_A": 4.41, "over_the_lowest_form_eV": {"r²SCAN": 0.22}}, {"form": "F", "Mg": {"height_A": 1.08, "neighbours_A": {"Cu": [2.45, 2.49, 2.5, 2.53, 2.54, 2.58, 2.61, 2.64, 2.68, 2.86, 2.94, 2.98]}, "next_atom_beyond_those_A": 3.31, "Voronoi_volume_A3": 13.6, "from_the_nearest_Cu_site_A": 0.34, "Bader_charge_e": 1.58}, "emptiest_Cu_site_before_it_was_emptied": {"height_A": 2.03, "neighbours_A": {"Cu": [2.45, 2.45, 2.49, 2.52, 2.52, 2.53, 2.53, 2.59, 2.59, 2.59, 2.59, 2.86]}, "next_atom_beyond_those_A": 3.38, "Voronoi_volume_A3": 11.7}, "nearest_atom_to_that_site_now_A": 2.28, "Mg_to_that_A": 2.28, "over_the_lowest_form_eV": {"r²SCAN": 0.62}}, {"form": "G", "Mg": {"height_A": 1.24, "neighbours_A": {"Cu": [2.58, 2.58, 2.59, 2.6, 2.6, 2.61, 2.61, 2.64, 2.64, 2.67, 2.69]}, "next_atom_beyond_those_A": 3.25, "Voronoi_volume_A3": 13.5, "from_the_nearest_Cu_site_A": 0.41, "Bader_charge_e": 1.58}, "emptiest_Cu_site_before_it_was_emptied": {"height_A": 1.01, "neighbours_A": {"Cu": [2.5, 2.5, 2.51, 2.52, 2.52, 2.53, 2.53, 2.57, 2.64, 2.64, 2.7, 2.7]}, "next_atom_beyond_those_A": 3.38, "Voronoi_volume_A3": 12.0}, "nearest_atom_to_that_site_now_A": 2.16, "Mg_to_that_A": 3.42, "over_the_lowest_form_eV": {"r²SCAN": 0.64}}, {"form": "H", "Mg": {"height_A": 1.0, "neighbours_A": {"Cu": [2.47, 2.47, 2.55, 2.55, 2.56, 2.57, 2.57, 2.57, 2.67, 2.67, 2.84, 2.84, 2.94]}, "next_atom_beyond_those_A": 3.67, "Voronoi_volume_A3": 12.3, "from_the_nearest_Cu_site_A": 0.2, "Bader_charge_e": 1.58}, "emptiest_Cu_site_before_it_was_emptied": {"height_A": 4.17, "neighbours_A": {"Cu": [2.45, 2.45, 2.48, 2.48, 2.52, 2.52, 2.53, 2.53, 2.53, 2.53, 2.68, 2.73]}, "next_atom_beyond_those_A": 3.32, "Voronoi_volume_A3": 11.4}, "nearest_atom_to_that_site_now_A": 2.32, "Mg_to_that_A": 3.45, "over_the_lowest_form_eV": {"r²SCAN": 0.73}}], "main_hops": [{"hop": 1, "between_forms": ["C", "C"], "atoms_that_move_A": [["Mg", 1.95]], "Mg_at_the_top": {"height_A": 2.88, "neighbours_A": {"Cu": [2.51, 2.55, 2.59, 2.6, 2.88, 2.89, 2.96, 2.97, 2.99, 3.0]}, "next_atom_beyond_those_A": 3.36, "Voronoi_volume_A3": 17.3, "Bader_charge_e": 1.59}, "top_over_its_two_ends_eV": {"r²SCAN": [0.14, 0.14]}, "top_over_the_lowest_form_eV": {"r²SCAN": 0.25}}, {"hop": 2, "between_forms": ["C", "C"], "atoms_that_move_A": [["Cu", 2.42]], "Cu_at_the_top": {"height_A": 2.88, "neighbours_A": {"Cu": [2.44, 2.45, 2.5, 2.51, 2.81, 2.82, 2.93, 2.94, 2.98, 2.98]}, "next_atom_beyond_those_A": 3.49, "Voronoi_volume_A3": 16.8, "Bader_charge_e": 0.12}, "top_over_its_two_ends_eV": {"r²SCAN": [0.35, 0.35]}, "top_over_the_lowest_form_eV": {"r²SCAN": 0.46}}, {"hop": 3, "between_forms": ["one that isn't listed", "E"], "atoms_that_move_A": [["Cu", 2.41]], "Cu_at_the_top": {"height_A": 0.79, "neighbours_A": {"Cu": [2.34, 2.34, 2.49, 2.53, 2.53, 2.53, 2.54, 2.64]}, "next_atom_beyond_those_A": 3.34, "Voronoi_volume_A3": 14.5, "Bader_charge_e": 0.03}, "top_over_the_lowest_form_eV": {"r²SCAN": 0.49}}, {"hop": 4, "between_forms": ["one that isn't listed", "one that isn't listed"], "atoms_that_move_A": [["Cu", 2.56]], "Cu_at_the_top": {"height_A": 0.69, "neighbours_A": {"Cu": [2.38, 2.4, 2.43, 2.47, 2.48, 2.49, 2.49], "Mg": [2.66]}, "next_atom_beyond_those_A": 3.32, "Voronoi_volume_A3": 14.3, "Bader_charge_e": -0.1}, "top_over_the_lowest_form_eV": {"r²SCAN": 0.49}}, {"hop": 5, "between_forms": ["E", "C"], "atoms_that_move_A": [["Cu", 2.68]], "Cu_at_the_top": {"height_A": 2.14, "neighbours_A": {"Cu": [2.35, 2.4, 2.42, 2.5, 2.56, 2.73, 2.77, 2.77], "Mg": [2.93]}, "next_atom_beyond_those_A": 3.3, "Voronoi_volume_A3": 14.9, "Bader_charge_e": -0.02}, "top_over_its_two_ends_eV": {"r²SCAN": [0.31, 0.42]}, "top_over_the_lowest_form_eV": {"r²SCAN": 0.53}}, {"hop": 6, "between_forms": ["G", "D"], "atoms_that_move_A": [["Cu", 2.56], ["Mg", 1.93]], "Mg_at_the_top": {"height_A": 1.32, "neighbours_A": {"Cu": [2.53, 2.56, 2.57, 2.57, 2.58, 2.59, 2.59, 2.61, 2.63, 2.67, 2.73]}, "next_atom_beyond_those_A": 3.4, "Voronoi_volume_A3": 13.2, "Bader_charge_e": 1.58}, "top_over_its_two_ends_eV": {"r²SCAN": [0.31, 0.8]}, "top_over_the_lowest_form_eV": {"r²SCAN": 0.95}}, {"hop": 7, "between_forms": ["H", "one that isn't listed"], "atoms_that_move_A": [["Cu", 2.25]], "Cu_at_the_top": {"height_A": 3.71, "neighbours_A": {"Cu": [2.35, 2.35, 2.39, 2.4, 2.59, 2.73, 2.74], "Mg": [2.67]}, "next_atom_beyond_those_A": 2.94, "Voronoi_volume_A3": 14.0, "Bader_charge_e": -0.04}, "top_over_the_lowest_form_eV": {"r²SCAN": 1.1}}, {"hop": 8, "between_forms": ["F", "H"], "atoms_that_move_A": [["Cu", 2.28]], "Cu_at_the_top": {"height_A": 3.17, "neighbours_A": {"Cu": [2.36, 2.36, 2.38, 2.41, 2.52, 2.69, 2.72], "Mg": [2.76]}, "next_atom_beyond_those_A": 3.01, "Voronoi_volume_A3": 14.0, "Bader_charge_e": -0.04}, "top_over_its_two_ends_eV": {"r²SCAN": [0.51, 0.4]}, "top_over_the_lowest_form_eV": {"r²SCAN": 1.13}}], "lowest_route_along_[1-10]": {"hops_in_a_repeat": 7, "repeat_A": {"[1-10]": 2.53, "[55-2]": 0.0}, "highest_hop": 5, "migration_barrier_eV": {"r²SCAN": 0.53, "PBEsol": 0.55, "RPBE": 0.45}}, "lowest_route_along_[55-2]": {"hops_in_a_repeat": 46, "repeat_A": {"[1-10]": 0.0, "[55-2]": 13.14}, "highest_hop": 8, "migration_barrier_eV": {"r²SCAN": 1.13, "PBEsol": 1.13, "RPBE": 0.96}}}, {"defect": "Mg as an interstitial, or on a site beside an interstitial Cu atom", "searched": {"PET-MAD": {"starts": 195, "forms": 65, "paths": 765}, "r²SCAN": {"forms": 11, "paths": 8, "further_tops_looked_at": 12}}, "forms": [{"form": "A", "Mg": {"height_A": 1.0, "neighbours_A": {"Cu": [2.55, 2.58, 2.59, 2.6, 2.6, 2.61, 2.63, 2.63]}, "next_atom_beyond_those_A": 2.95, "Voronoi_volume_A3": 14.4, "from_the_nearest_Cu_site_A": 0.1, "Bader_charge_e": 1.59}, "Cu_atom_farthest_off_a_site": {"height_A": 0.19, "neighbours_A": {"Cu": [2.23, 2.23, 2.29, 2.33, 2.35, 2.39, 2.45, 2.6, 2.68, 2.86]}, "next_atom_beyond_those_A": 3.29, "Voronoi_volume_A3": 10.8, "from_the_nearest_Cu_site_A": 1.43}, "Mg_to_that_A": 3.74, "host_atoms_well_off_their_sites": 4, "over_the_lowest_form_eV": {"r²SCAN": 0.0}}, {"form": "B", "Mg": {"height_A": 1.08, "neighbours_A": {"Cu": [2.57, 2.57, 2.59, 2.65, 2.66, 2.66, 2.67, 2.7, 2.73, 2.74, 2.85, 2.85, 2.9]}, "next_atom_beyond_those_A": 3.49, "Voronoi_volume_A3": 13.5, "from_the_nearest_Cu_site_A": 0.14, "Bader_charge_e": 1.59}, "Cu_atom_farthest_off_a_site": {"height_A": 0.15, "neighbours_A": {"Cu": [2.23, 2.25, 2.26, 2.33, 2.34, 2.36, 2.38, 2.6, 2.66]}, "next_atom_beyond_those_A": 3.06, "Voronoi_volume_A3": 10.5, "from_the_nearest_Cu_site_A": 1.41}, "Mg_to_that_A": 6.24, "host_atoms_well_off_their_sites": 4, "over_the_lowest_form_eV": {"r²SCAN": 0.03}}, {"form": "C", "Mg": {"height_A": 1.0, "neighbours_A": {"Cu": [2.46, 2.48, 2.55, 2.56, 2.6, 2.61, 2.62, 2.63, 2.76, 2.85, 2.86, 2.88, 3.14]}, "next_atom_beyond_those_A": 3.5, "Voronoi_volume_A3": 13.2, "from_the_nearest_Cu_site_A": 0.23, "Bader_charge_e": 1.58}, "Cu_atom_farthest_off_a_site": {"height_A": 0.13, "neighbours_A": {"Cu": [2.23, 2.25, 2.27, 2.36, 2.36, 2.41, 2.41]}, "next_atom_beyond_those_A": 2.66, "Voronoi_volume_A3": 10.7, "from_the_nearest_Cu_site_A": 1.36}, "Mg_to_that_A": 2.86, "host_atoms_well_off_their_sites": 4, "over_the_lowest_form_eV": {"r²SCAN": 0.32}}, {"form": "D", "Mg": {"height_A": 0.51, "neighbours_A": {"Cu": [2.3, 2.35, 2.4, 2.6, 2.6, 2.72, 2.72, 2.75, 2.76, 2.85, 2.85]}, "next_atom_beyond_those_A": 3.07, "Voronoi_volume_A3": 12.8, "from_the_nearest_Cu_site_A": 0.64, "Bader_charge_e": 1.58}, "Cu_atom_farthest_off_a_site": {"height_A": 1.9, "neighbours_A": {"Cu": [2.23, 2.23, 2.25, 2.37, 2.37], "Mg": [2.3]}, "next_atom_beyond_those_A": 2.74, "Voronoi_volume_A3": 11.3, "from_the_nearest_Cu_site_A": 1.69}, "Mg_to_that_A": 2.3, "host_atoms_well_off_their_sites": 1, "over_the_lowest_form_eV": {"r²SCAN": 0.92}}, {"form": "E", "Mg": {"height_A": 0.15, "neighbours_A": {"Cu": [2.29, 2.33, 2.34, 2.42, 2.44, 2.47, 2.48, 2.64, 2.68]}, "next_atom_beyond_those_A": 3.0, "Voronoi_volume_A3": 11.6, "from_the_nearest_Cu_site_A": 1.39, "Bader_charge_e": 1.55}, "host_atoms_well_off_their_sites": 3, "over_the_lowest_form_eV": {"r²SCAN": 1.05}}], "main_hops": [{"hop": 1, "between_forms": ["D", "A"], "atoms_that_move_A": [["Cu", 2.54], ["Cu", 1.85]], "Cu_at_the_top": {"height_A": 2.04, "neighbours_A": {"Cu": [2.13, 2.25, 2.26, 2.38, 2.48, 2.49, 2.71], "Mg": [2.47]}, "next_atom_beyond_those_A": 2.89, "Voronoi_volume_A3": 11.2, "Bader_charge_e": -0.27}, "top_over_its_two_ends_eV": {"r²SCAN": [0.09, 1.01]}, "top_over_the_lowest_form_eV": {"r²SCAN": 1.01}}, {"hop": 2, "between_forms": ["A", "E"], "atoms_that_move_A": [["Cu", 2.59], ["Cu", 2.05], ["Mg", 1.6]], "Mg_at_the_top": {"height_A": 0.14, "neighbours_A": {"Cu": [2.29, 2.33, 2.34, 2.42, 2.44, 2.47, 2.48, 2.64, 2.68]}, "next_atom_beyond_those_A": 3.0, "Voronoi_volume_A3": 11.6, "Bader_charge_e": 1.55}, "top": "Its higher end, as no barrier was found between the two.", "top_over_its_two_ends_eV": {"r²SCAN": [1.05, 0.0]}, "top_over_the_lowest_form_eV": {"r²SCAN": 1.05}}, {"hop": 3, "between_forms": ["one that isn't listed", "one that isn't listed"], "atoms_that_move_A": [["Cu", 2.65], ["Mg", 2.25], ["Cu", 2.03], ["Cu", 1.59], ["Cu", 1.38]], "Mg_at_the_top": {"height_A": 2.02, "neighbours_A": {"Cu": [2.26, 2.34, 2.4, 2.47, 2.49, 2.58, 2.72, 2.74]}, "next_atom_beyond_those_A": 2.88, "Voronoi_volume_A3": 12.7, "Bader_charge_e": 1.56}, "top_over_the_lowest_form_eV": {"r²SCAN": 1.36}}, {"hop": 4, "between_forms": ["one that isn't listed", "one that isn't listed"], "atoms_that_move_A": [["Cu", 2.63], ["Mg", 2.17], ["Cu", 1.9], ["Cu", 1.43], ["Cu", 1.25], ["Cu", 0.92], ["Cu", 0.84]], "Mg_at_the_top": {"height_A": 2.37, "neighbours_A": {"Cu": [2.28, 2.31, 2.41, 2.5, 2.62, 2.62, 2.63, 2.68, 2.7]}, "next_atom_beyond_those_A": 2.89, "Voronoi_volume_A3": 12.4, "Bader_charge_e": 1.56}, "top_over_the_lowest_form_eV": {"r²SCAN": 1.39}}, {"hop": 5, "between_forms": ["D", "C"], "atoms_that_move_A": [["Cu", 2.58], ["Mg", 2.31], ["Cu", 1.82], ["Cu", 1.39]], "Mg_at_the_top": {"height_A": 0.33, "neighbours_A": {"Cu": [2.37, 2.43, 2.45, 2.47, 2.47, 2.5, 2.53, 2.53, 2.66, 2.74, 2.97]}, "next_atom_beyond_those_A": 3.1, "Voronoi_volume_A3": 11.8, "Bader_charge_e": 1.57}, "top_over_its_two_ends_eV": {"r²SCAN": [0.53, 1.12]}, "top_over_the_lowest_form_eV": {"r²SCAN": 1.44}}], "lowest_route_along_[1-10]": {"hops_in_a_repeat": 4, "repeat_A": {"[1-10]": 2.53, "[55-2]": 0.0}, "highest_hop": 2, "migration_barrier_eV": {"r²SCAN": 1.05, "PBEsol": 1.07, "RPBE": 0.93}}, "lowest_route_along_[55-2]": {"hops_in_a_repeat": 18, "repeat_A": {"[1-10]": 5.06, "[55-2]": 13.14}, "highest_hop": 5, "migration_barrier_eV": {"r²SCAN": 1.44, "PBEsol": 1.47, "RPBE": 1.26}}}], "result": {"in the perfect crystal": {"carried_in_r²SCAN_by": "Mg in place of Cu, with one Cu vacancy", "activation_energy_eV": {"r²SCAN": 1.79, "PBEsol": 1.88, "RPBE": 1.54}}, "along [1-10]": {"carried_in_r²SCAN_by": "Mg in place of Cu, with one Cu vacancy", "activation_energy_eV": {"r²SCAN": 1.39, "PBEsol": 1.5, "RPBE": 1.2}}, "along [55-2]": {"carried_in_r²SCAN_by": "Mg in place of Cu, with one Cu vacancy", "activation_energy_eV": {"r²SCAN": 2.0, "PBEsol": 2.08, "RPBE": 1.71}}, "segregation_energy_eV_negative_if_bound": {"r²SCAN": -0.51, "PBEsol": -0.52, "RPBE": -0.43}, "easiest_top_over_the_lowest_state_in_the_perfect_crystal_eV": {"r²SCAN": 0.89, "PBEsol": 0.99, "RPBE": 0.77}, "easiest_direction_less_the_perfect_crystal_eV": {"r²SCAN": -0.39, "PBEsol": -0.37, "RPBE": -0.35}, "agreement": "The methods agree on the sign. In r²SCAN, PBEsol and RPBE the activation energy is lower along the boundary. They span 0.04 eV, or 10% of the largest.", "with_the_segregation_energy_counted": {"about": "That difference plus the segregation energy is the change in the activation energy of the flux of Mg, while it's dilute and in equilibrium with the perfect crystal. A strongly bound one soon fills its sites, and then gains less.", "easiest_direction_less_the_perfect_crystal_eV": {"r²SCAN": -0.9, "PBEsol": -0.89, "RPBE": -0.78}, "agreement": "The methods agree on the sign. In r²SCAN, PBEsol and RPBE that flux has a lower activation energy along the boundary. They span 0.12 eV, or 13% of the largest."}, "log10_rates": {"about": "The common logarithm of (kT/h) exp(−E/kT), per second, with that activation energy as E. The prefactor is assumed, and entropies and correlation are left out, so it may be off by a few powers of ten.", "at_100_C": {"easiest direction": {"r²SCAN": -5.9, "PBEsol": -7.4, "RPBE": -3.3, "spread": 4.1}, "perfect crystal": {"r²SCAN": -11.3, "PBEsol": -12.5, "RPBE": -7.9, "spread": 4.6}}, "at_400_C": {"easiest direction": {"r²SCAN": 2.7, "PBEsol": 1.9, "RPBE": 4.2, "spread": 2.3}, "perfect crystal": {"r²SCAN": -0.3, "PBEsol": -0.9, "RPBE": 1.6, "spread": 2.5}}}}, "structures": {"of": "Mg in place of Cu, with one Cu vacancy, at the boundary, relaxed in r²SCAN", "cell_A": [[7.5851, 0.0, 0.0], [0.0, 13.1378, 0.0], [0.0, 0.0, 24.9664]], "boundary_at_z_A": 12.48, "symbols": "Cu Cu Cu Cu Cu Cu Cu Cu Cu Cu Cu Cu Cu Cu Cu Cu Cu Cu Cu Cu Cu Cu Cu Cu Cu Cu Cu Cu Cu Cu Cu Cu Cu Cu Cu Cu Cu Cu Cu Cu Cu Cu Cu Cu Cu Cu Cu Cu Cu Cu Cu Cu Cu Cu Cu Cu Cu Cu Cu Cu Cu Cu Cu Cu Cu Cu Cu Cu Cu Cu Cu Cu Cu Cu Cu Cu Cu Cu Cu Cu Cu Cu Cu Cu Cu Cu Cu Cu Cu Cu Cu Cu Cu Cu Cu Cu Cu Cu Cu Cu Cu Cu Cu Cu Cu Cu Cu Cu Cu Cu Cu Cu Cu Cu Cu Cu Cu Cu Cu Cu Cu Cu Cu Cu Cu Cu Cu Cu Cu Cu Cu Cu Cu Cu Cu Cu Cu Cu Cu Cu Cu Cu Cu Cu Cu Cu Cu Cu Cu Cu Cu Cu Cu Cu Cu Cu Cu Cu Cu Cu Cu Cu Cu Cu Cu Cu Cu Cu Cu Cu Cu Cu Cu Cu Cu Cu Cu Cu Cu Cu Cu Cu Cu Cu Cu Cu Cu Cu Cu Cu Cu Cu Cu Cu Cu Cu Cu Cu Cu Cu Cu Cu Cu Cu Cu Cu Cu Cu Cu Cu Cu Cu Cu Cu Mg", "lowest_form_A": [[0.0, 7.56, 0.28], [1.26, 2.94, 0.72], [0.0, 10.71, 0.96], [1.26, 5.5, 1.0], [1.26, 12.79, 1.4], [1.26, 6.22, 23.57], [1.26, 12.07, 23.96], [0.0, 4.14, 24.01], [1.26, 9.51, 24.25], [0.0, 0.99, 24.68], [2.53, 7.56, 0.28], [3.79, 2.94, 0.72], [2.53, 10.71, 0.96], [3.79, 5.5, 1.0], [3.79, 12.79, 1.4], [3.79, 6.22, 23.57], [3.79, 12.07, 23.96], [2.53, 4.14, 24.01], [3.79, 9.51, 24.25], [2.53, 0.99, 24.68], [5.06, 7.56, 0.28], [6.32, 2.94, 0.72], [5.06, 10.71, 0.96], [6.32, 5.5, 1.0], [6.32, 12.79, 1.4], [6.32, 6.22, 23.57], [6.32, 12.07, 23.96], [5.06, 4.14, 24.01], [6.32, 9.51, 24.25], [5.06, 0.99, 24.68], [1.26, 8.71, 2.04], [0.0, 1.58, 2.29], [-0.0, 4.08, 2.63], [-0.0, 6.67, 3.02], [1.26, 10.95, 3.08], [1.27, 0.11, 3.81], [-0.0, 9.12, 4.19], [1.26, 2.52, 4.23], [1.26, 4.96, 4.6], [0.0, 11.58, 5.15], [1.26, 7.33, 5.26], [0.0, 0.86, 5.81], [1.26, 9.83, 6.27], [-0.01, 3.26, 6.22], [-0.01, 5.65, 6.67], [1.28, 12.31, 7.22], [-0.01, 8.05, 7.36], [1.27, 1.57, 7.84], [1.25, 4.0, 8.23], [-0.01, 10.49, 8.37], [1.25, 6.39, 8.68], [1.25, 8.66, 9.46], [0.01, 2.5, 9.84], [0.02, 4.91, 10.22], [1.26, 10.84, 10.58], [1.25, 6.82, 11.13], [1.27, 1.25, 11.57], [-0.02, 8.85, 11.63], [-0.0, 12.21, 12.24], [0.01, 5.42, 12.75], [1.25, 10.2, 13.18], [0.02, 2.64, 13.43], [1.25, 7.52, 13.54], [1.25, 0.48, 13.89], [1.25, 4.57, 14.67], [-0.02, 11.61, 14.74], [-0.01, 9.08, 15.09], [-0.02, 6.54, 15.59], [1.25, 2.25, 15.58], [1.25, 13.07, 16.28], [-0.02, 4.03, 16.75], [1.25, 10.65, 16.68], [1.25, 8.24, 17.1], [-0.01, 1.55, 17.65], [1.26, 5.86, 17.75], [-0.01, 12.27, 18.28], [1.25, 3.28, 18.78], [-0.01, 9.9, 18.71], [-0.0, 7.51, 19.16], [1.25, 0.78, 19.73], [-0.0, 5.08, 19.81], [1.26, 11.56, 20.36], [1.26, 9.13, 20.72], [-0.0, 2.57, 20.83], [1.27, 6.72, 21.15], [1.26, 4.41, 21.88], [-0.0, 0.12, 21.97], [-0.0, 10.66, 22.33], [0.0, 8.17, 22.68], [1.26, 2.16, 22.95], [3.79, 8.71, 2.04], [2.53, 1.58, 2.29], [2.53, 4.08, 2.63], [2.52, 6.67, 3.02], [3.79, 10.95, 3.08], [3.8, 0.11, 3.81], [2.53, 9.13, 4.19], [3.8, 2.53, 4.23], [3.79, 4.97, 4.6], [2.53, 11.58, 5.15], [3.79, 7.33, 5.27], [2.53, 0.86, 5.8], [3.79, 9.84, 6.29], [2.52, 3.26, 6.22], [2.52, 5.65, 6.67], [3.79, 12.31, 7.24], [2.52, 8.06, 7.36], [3.79, 1.53, 7.86], [3.77, 3.98, 8.24], [2.51, 10.54, 8.39], [3.76, 6.39, 8.68], [3.78, 8.68, 9.46], [2.58, 12.95, 9.51], [2.5, 2.42, 9.8], [2.46, 4.87, 10.22], [3.78, 10.89, 10.56], [3.76, 6.8, 11.12], [3.78, 1.09, 11.47], [2.52, 8.85, 11.63], [3.77, 3.55, 11.67], [2.5, 12.22, 12.2], [2.49, 5.4, 12.75], [3.77, 10.22, 13.17], [2.48, 2.65, 13.44], [3.77, 7.53, 13.54], [3.77, 0.48, 13.85], [3.77, 4.55, 14.64], [2.51, 11.62, 14.72], [2.52, 9.09, 15.08], [2.52, 6.55, 15.59], [3.77, 2.24, 15.58], [3.77, 13.07, 16.27], [2.52, 4.03, 16.75], [3.78, 10.66, 16.68], [3.78, 8.24, 17.1], [2.51, 1.55, 17.65], [3.79, 5.86, 17.75], [2.52, 12.28, 18.28], [3.78, 3.28, 18.78], [2.52, 9.9, 18.71], [2.52, 7.51, 19.16], [3.78, 0.78, 19.73], [2.53, 5.08, 19.81], [3.79, 11.57, 20.36], [3.79, 9.13, 20.73], [2.52, 2.57, 20.83], [3.8, 6.72, 21.15], [3.79, 4.42, 21.88], [2.52, 0.12, 21.97], [2.53, 10.66, 22.33], [2.53, 8.17, 22.68], [3.79, 2.16, 22.95], [6.32, 8.71, 2.04], [5.06, 1.58, 2.28], [5.06, 4.08, 2.63], [5.05, 6.67, 3.02], [6.32, 10.95, 3.08], [6.33, 0.11, 3.81], [5.05, 9.13, 4.19], [6.32, 2.52, 4.23], [6.31, 4.97, 4.61], [5.05, 11.58, 5.15], [6.31, 7.33, 5.26], [5.05, 0.86, 5.8], [6.31, 9.83, 6.28], [5.05, 3.26, 6.23], [5.04, 5.65, 6.68], [6.3, 12.31, 7.22], [5.04, 8.06, 7.37], [6.31, 1.57, 7.83], [6.32, 4.0, 8.23], [5.05, 10.53, 8.39], [6.31, 6.4, 8.68], [6.3, 8.66, 9.47], [5.01, 12.94, 9.51], [5.06, 2.41, 9.8], [5.03, 4.92, 10.15], [6.3, 10.84, 10.59], [6.31, 6.8, 11.12], [6.31, 1.15, 11.54], [5.03, 8.84, 11.63], [6.3, 3.59, 11.7], [5.05, 12.21, 12.21], [5.03, 5.46, 12.77], [6.3, 10.2, 13.18], [5.04, 2.59, 13.49], [6.31, 7.54, 13.54], [6.31, 0.48, 13.89], [6.31, 4.54, 14.64], [5.04, 11.62, 14.72], [5.04, 9.09, 15.08], [5.04, 6.54, 15.58], [6.31, 2.24, 15.58], [6.3, 13.06, 16.28], [5.04, 4.03, 16.74], [6.3, 10.65, 16.68], [6.31, 8.23, 17.1], [5.04, 1.55, 17.64], [6.31, 5.86, 17.75], [5.04, 12.28, 18.28], [6.31, 3.28, 18.78], [5.05, 9.9, 18.71], [5.05, 7.51, 19.16], [6.31, 0.78, 19.73], [5.06, 5.08, 19.81], [6.32, 11.56, 20.36], [6.32, 9.13, 20.72], [5.05, 2.57, 20.83], [6.32, 6.72, 21.15], [6.32, 4.41, 21.88], [5.05, 0.12, 21.97], [5.06, 10.66, 22.33], [5.06, 8.17, 22.68], [6.32, 2.16, 22.95], [0.01, 12.98, 9.56]], "top_of_the_easiest_route_A": [[0.0, 7.56, 0.28], [1.26, 2.94, 0.72], [0.0, 10.71, 0.96], [1.26, 5.5, 1.0], [1.26, 12.79, 1.4], [1.26, 6.22, 23.57], [1.26, 12.07, 23.96], [0.0, 4.14, 24.01], [1.26, 9.51, 24.25], [0.0, 0.99, 24.68], [2.53, 7.56, 0.28], [3.79, 2.94, 0.72], [2.53, 10.71, 0.96], [3.79, 5.5, 1.0], [3.79, 12.79, 1.4], [3.79, 6.22, 23.57], [3.79, 12.07, 23.96], [2.53, 4.14, 24.01], [3.79, 9.51, 24.25], [2.53, 0.99, 24.68], [5.06, 7.56, 0.28], [6.32, 2.94, 0.72], [5.06, 10.71, 0.96], [6.32, 5.5, 1.0], [6.32, 12.79, 1.4], [6.32, 6.22, 23.57], [6.32, 12.07, 23.96], [5.06, 4.14, 24.01], [6.32, 9.51, 24.25], [5.06, 0.99, 24.68], [1.26, 8.71, 2.04], [0.01, 1.59, 2.28], [-0.0, 4.09, 2.63], [-0.01, 6.68, 3.02], [1.28, 10.95, 3.08], [1.29, 0.11, 3.81], [0.0, 9.12, 4.18], [1.26, 2.53, 4.23], [1.25, 4.97, 4.6], [0.01, 11.58, 5.12], [1.25, 7.33, 5.26], [0.01, 0.88, 5.79], [1.27, 9.84, 6.27], [-0.03, 3.28, 6.22], [-0.02, 5.66, 6.67], [1.31, 12.32, 7.13], [-0.01, 8.07, 7.36], [1.27, 1.64, 7.77], [1.22, 4.04, 8.21], [0.02, 10.54, 8.38], [1.24, 6.42, 8.68], [1.26, 8.67, 9.46], [-0.04, 2.48, 9.84], [-0.04, 4.96, 10.17], [1.3, 10.78, 10.64], [1.24, 6.83, 11.13], [1.35, 1.24, 11.68], [-0.03, 8.86, 11.63], [1.22, 3.66, 11.76], [-0.01, 12.22, 12.25], [-0.05, 5.52, 12.8], [1.23, 10.18, 13.22], [-0.04, 2.58, 13.53], [1.24, 7.57, 13.55], [1.23, 0.47, 13.96], [1.22, 4.56, 14.66], [-0.04, 11.61, 14.75], [-0.03, 9.1, 15.11], [-0.03, 6.56, 15.58], [1.22, 2.24, 15.65], [1.23, 13.06, 16.32], [-0.03, 4.04, 16.76], [1.24, 10.65, 16.7], [1.25, 8.24, 17.11], [-0.03, 1.53, 17.69], [1.25, 5.87, 17.75], [-0.03, 12.27, 18.31], [1.25, 3.29, 18.78], [-0.02, 9.89, 18.72], [-0.01, 7.51, 19.17], [1.25, 0.77, 19.75], [-0.01, 5.08, 19.81], [1.25, 11.56, 20.37], [1.26, 9.13, 20.73], [-0.01, 2.57, 20.83], [1.26, 6.71, 21.15], [1.26, 4.42, 21.88], [-0.01, 0.12, 21.98], [-0.0, 10.66, 22.33], [0.0, 8.17, 22.68], [1.26, 2.16, 22.95], [3.79, 8.71, 2.04], [2.54, 1.59, 2.28], [2.52, 4.08, 2.63], [2.52, 6.68, 3.02], [3.8, 10.96, 3.07], [3.82, 0.11, 3.81], [2.53, 9.13, 4.18], [3.8, 2.53, 4.22], [3.78, 4.97, 4.6], [2.56, 11.59, 5.13], [3.78, 7.33, 5.26], [2.57, 0.88, 5.8], [3.79, 9.84, 6.29], [2.52, 3.28, 6.21], [2.51, 5.66, 6.67], [3.83, 12.31, 7.24], [2.52, 8.07, 7.35], [3.78, 1.5, 7.91], [3.76, 3.97, 8.24], [2.51, 10.56, 8.38], [3.77, 6.4, 8.68], [3.77, 8.7, 9.45], [3.24, 13.43, 10.34], [2.44, 2.48, 9.8], [2.5, 4.94, 10.18], [3.8, 10.93, 10.52], [3.78, 6.83, 11.11], [2.52, 8.85, 11.64], [3.74, 3.47, 11.71], [2.47, 12.18, 12.27], [2.51, 5.5, 12.8], [3.76, 10.22, 13.18], [2.48, 2.65, 13.58], [3.78, 7.58, 13.54], [3.74, 0.52, 13.79], [3.77, 4.56, 14.68], [2.49, 11.62, 14.74], [2.51, 9.1, 15.11], [2.51, 6.56, 15.58], [3.77, 2.24, 15.62], [3.76, 13.07, 16.26], [2.5, 4.04, 16.76], [3.77, 10.67, 16.7], [3.78, 8.25, 17.11], [2.51, 1.54, 17.68], [3.78, 5.87, 17.75], [2.51, 12.27, 18.3], [3.78, 3.29, 18.79], [2.51, 9.9, 18.72], [2.52, 7.52, 19.17], [3.78, 0.78, 19.76], [2.52, 5.08, 19.8], [3.78, 11.56, 20.37], [3.79, 9.13, 20.73], [2.52, 2.57, 20.83], [3.79, 6.72, 21.15], [3.79, 4.42, 21.88], [2.52, 0.11, 21.98], [2.52, 10.66, 22.33], [2.53, 8.17, 22.68], [3.79, 2.16, 22.95], [6.32, 8.71, 2.04], [5.07, 1.59, 2.28], [5.05, 4.08, 2.63], [5.05, 6.68, 3.02], [6.33, 10.95, 3.07], [6.34, 0.11, 3.81], [5.06, 9.13, 4.19], [6.32, 2.53, 4.23], [6.31, 4.97, 4.6], [5.07, 11.59, 5.14], [6.31, 7.33, 5.26], [5.07, 0.86, 5.82], [6.33, 9.84, 6.27], [5.04, 3.25, 6.23], [5.04, 5.64, 6.67], [6.38, 12.3, 7.19], [5.05, 8.07, 7.36], [6.33, 1.55, 7.86], [6.28, 3.99, 8.24], [5.07, 10.53, 8.37], [6.29, 6.4, 8.68], [6.31, 8.68, 9.45], [5.33, 12.88, 9.39], [4.99, 2.34, 9.86], [5.01, 4.89, 10.18], [6.35, 10.89, 10.57], [6.27, 6.83, 11.11], [6.32, 1.12, 11.51], [5.03, 8.9, 11.6], [6.27, 3.58, 11.73], [5.0, 12.27, 12.15], [5.01, 5.47, 12.78], [6.28, 10.24, 13.18], [5.03, 2.63, 13.55], [6.28, 7.59, 13.54], [6.26, 0.47, 13.88], [6.29, 4.56, 14.66], [5.01, 11.64, 14.71], [5.03, 9.12, 15.1], [5.04, 6.56, 15.58], [6.29, 2.24, 15.64], [6.29, 13.06, 16.3], [5.03, 4.04, 16.76], [6.29, 10.66, 16.7], [6.3, 8.24, 17.11], [5.03, 1.54, 17.68], [6.3, 5.87, 17.75], [5.03, 12.28, 18.29], [6.3, 3.29, 18.79], [5.04, 9.9, 18.72], [5.05, 7.52, 19.17], [6.3, 0.77, 19.76], [5.05, 5.08, 19.8], [6.3, 11.56, 20.37], [6.32, 9.13, 20.73], [5.05, 2.57, 20.83], [6.32, 6.72, 21.15], [6.32, 4.42, 21.88], [5.05, 0.11, 21.98], [5.05, 10.66, 22.34], [5.06, 8.16, 22.68], [6.32, 2.16, 22.95], [0.45, 12.99, 9.57]]}, "notes_on_the_results": {"doubts": ["For Mg as an interstitial, or on a site beside an interstitial Cu atom, at the boundary: in this narrow cell it can travel through its periodic image, by a closed row of displaced atoms or by leaving a part of itself behind, which is no lone defect's route. Such forms, and the hops whose proposed paths do so, were set aside. ", "For Mg as an interstitial, or on a site beside an interstitial Cu atom, at the boundary: its highest hop along [1-10] moves 3 atoms at once, by 6.2 Å in all, in a cell only 7.6 Å wide, so its barrier may depend on that width.", "For Mg as an interstitial, or on a site beside an interstitial Cu atom, at the boundary: its highest hop along [55-2] moves 4 atoms at once, by 8.1 Å in all, in a cell only 7.6 Å wide, so its barrier may depend on that width."]}, "run_times": ["search for forms and paths on the learned potential PET-MAD, 22 runs (107 to 217 atoms): 2 to 4,138 s each on 8 vCPUs (AMD EPYC, AMD EPYC 9755).", "search for forms and paths on the learned potential PET-MAD, 3 runs (215 to 217 atoms): 3,191 to 11,978 s each on 16 vCPUs (AMD EPYC, AMD EPYC 9755).", "force constants on the learned potential PET-MAD, from which DFT's optimiser starts, 31 runs (215 to 217 atoms): 69 to 464 s each on 8 vCPUs (AMD EPYC 9755).", "r²SCAN relaxations of forms, paths and saddles in the DFT code, 35 runs (215 to 217 atoms): 11 to 168 s each on one H100.", "r²SCAN single point, with a search for lower electronic states, in the DFT code, 32 runs (107 to 217 atoms): 37 to 79 s each on one H100.", "PBEsol stresses of the perfect crystal, for its lattice, in the DFT code (1 atoms): 4 s on 16 vCPUs (AMD EPYC).", "PBEsol single point, with a search for lower electronic states, in the DFT code, 13 runs (215 to 217 atoms): 28 to 38 s each on one H100.", "RPBE stresses of the perfect crystal, for its lattice, in the DFT code (1 atoms): 5 s on 16 vCPUs (AMD EPYC).", "RPBE single point, with a search for lower electronic states, in the DFT code, 13 runs (215 to 217 atoms): 29 to 37 s each on one H100.", "r²SCAN single point, with a search for lower electronic states, in the DFT code (216 atoms): 52 s on one H200.", "PBEsol single point, with a search for lower electronic states, in the DFT code (216 atoms): 29 s on one H200.", "RPBE single point, with a search for lower electronic states, in the DFT code (216 atoms): 28 s on one H200.", "r²SCAN relaxations of forms, paths and saddles in the DFT code, 5 runs (107 to 108 atoms): 139 to 314 s each on 8 vCPUs (AMD EPYC, AMD EPYC 9755, Intel Xeon).", "PBEsol single point, with a search for lower electronic states, in the DFT code, 4 runs (107 to 108 atoms): 311 to 747 s each on 8 vCPUs (AMD EPYC, AMD EPYC 9755).", "RPBE single point, with a search for lower electronic states, in the DFT code, 4 runs (107 to 108 atoms): 339 to 674 s each on 8 vCPUs (AMD EPYC, AMD EPYC 9755).", "r²SCAN single point, with a search for lower electronic states, in the DFT code (108 atoms): 371 s on 16 vCPUs (AMD EPYC)."]}